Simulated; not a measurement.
{"formula": "CsScInTe3", "space_group": "P2_1/m", "property": "plasma frequency and Fermi velocity", "method": {"name": "r²SCAN+rVV10", "program": "The DFT code and BoltzTraP2 26.3.1", "known_error": "In our tests on 28 metals, its plasma frequencies missed the measured ones by 13% in the median and were mostly too high, most of all in the magnets Fe and FeSn, at 1.7 and 2.6 times the measured."}, "notes": ["BoltzTraP2 interpolated the bands from 979 irreducible k-points. The sums over the Fermi surface are at 300 K, without spin–orbit coupling. The plasma frequency is Drude's, unscreened. All electrons are taken to have one mean free path λ, which isn't calculated. Correlations that make electrons heavier are left out."], "values": {"plasma_frequency_eV": 1.69, "rms_fermi_velocity_1e5_m_per_s": 3.69, "resistivity_times_mean_free_path_1e-16_ohm_m2": 65.8, "lowest_plasma_frequency_eV": 0.27, "highest_plasma_frequency_eV": 2.46, "resistivity_times_mean_free_path_along_best_axis_1e-16_ohm_m2": 32.3, "resistivity_times_mean_free_path_along_worst_axis_1e-16_ohm_m2": null}, "structure": {"cell": {"a": 9.664, "b": 4.153, "c": 11.742, "beta": 110.95}, "sites": [["Cs", "2e", 0.2229, 0.25, 0.2782], ["Sc", "2e", 0.6327, 0.25, 0.1505], ["In", "2e", 0.1219, 0.25, 0.5739], ["Te", "2e", 0.1385, 0.25, 0.8196], ["Te", "2e", 0.5921, 0.25, 0.8938], ["Te", "2e", 0.6598, 0.25, 0.4113]], "relaxed_in": "r²SCAN+rVV10", "starting_structure": "a calculated one from the Alexandria database"}, "ground_state": {"method": "r²SCAN+rVV10", "program": "dft", "energy_above_hull_meV_per_atom": 54, "magnetic_order": "none"}, "notes_on_the_results": {"notes": ["The plasma frequency is 2.46 eV along b, 1.56 along [101] and 0.27 at 11° from [10−1], with a root mean square of 1.69. On their own k-mesh, these sums have 0.29 states per eV and atom at the Fermi level.", "The resistivity times λ is 32.3 × 10⁻¹⁶ Ω m² along b, 70.3 along [101] and 2400 at 11° from [10−1], with a harmonic mean of 65.8. A product of over 999 isn't given as a value, since it is only rough, and the k-mesh's noise can make it far too low.", "The remaining notes are on the crystal's structure and ground state.", "Spin–orbit coupling takes the ground state's density of states at the Fermi level from 0.31 to 0.23 per eV per atom."]}, "run_times": {"this_property": ["r²SCAN+rVV10 single point with band energies, 7 runs (12 atoms, 120 k-points): from 24 s (bands at 52 k-points) to 88 s (bands at 979 k-points) on 16 vCPUs (Intel Xeon), summing to 6.2 min.", "BoltzTraP2, band interpolation and Boltzmann transport, 4 runs (12 atoms): from 2 s (3 bands, 52 irreducible k-points) to 3 s (4 bands, 979 irreducible k-points) on 4 vCPUs (AMD EPYC), summing to 9 s.", "Together these used 1.7 vCPU-hours."]}}